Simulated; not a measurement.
{"series": "Responses to fields and strains: HfO2, in a cell of 32 formula units, as a film at 0% strain", "what_changes": "the film's plane", "about": "These values are gathered from the members' own records, and the series may have further members that aren't given here. A pair of members is compared in the methods that have both. The methods disagree on it if two put it in opposite orders, each by more than any stated margin, and it's otherwise too close to tell if one is within that margin. Signs are counted likewise. A percentage is null where the mean size is within the margin. Agreement between methods doesn't show that they're right.", "quantities": [{"quantity": "the polar phase's static permittivity normal to the film", "methods_and_checks": ["DFT, for one domain at 0 K, from structures that the learned potential PET-MAD proposed. Each functional has its own relaxations. Against measurements, the static permittivity of stress-free cells in r²SCAN+rVV10 had errors of −31 to +145% (8 values) in HfO2 and its alloys and −11 to +27% (6 values) in ZrO2 and its alloys."], "members": [{"member": "(001)", "r²SCAN+rVV10": 21.3, "r²SCAN": 22.0, "PBEsol": 22.2, "LDA": 20.9}, {"member": "(111)", "r²SCAN+rVV10": 21.0, "r²SCAN": 21.7, "PBEsol": 22.3, "LDA": 21.2}, {"member": "(011)", "r²SCAN+rVV10": 22.1, "r²SCAN": 22.8, "PBEsol": 23.4, "LDA": 22.1}, {"member": "(101)", "r²SCAN+rVV10": 20.0, "r²SCAN": 20.6, "PBEsol": 21.1, "LDA": 19.9}], "agreement": {"margin": 0.2, "all methods": {"on_each_member's_sign": {"agree": 4, "disagree": 0}, "on_each_pair's_order": {"agree": 5, "disagree": 1}}, "r²SCAN against r²SCAN+rVV10": {"on_each_member's_sign": {"agree": 4, "disagree": 0}, "on_each_pair's_order": {"agree": 6, "disagree": 0}, "mean_difference": 0.675, "mean_absolute_difference_as_percent_of_the_mean_size": 3.2, "mean_absolute_difference_in_changes_between_members_as_percent_of_their_mean_size": 4.5}, "PBEsol against r²SCAN+rVV10": {"on_each_member's_sign": {"agree": 4, "disagree": 0}, "on_each_pair's_order": {"agree": 5, "disagree": 0, "too_close_to_tell": 1}, "mean_difference": 1.15, "mean_absolute_difference_as_percent_of_the_mean_size": 5.5, "mean_absolute_difference_in_changes_between_members_as_percent_of_their_mean_size": 21.2}, "LDA against r²SCAN+rVV10": {"on_each_member's_sign": {"agree": 4, "disagree": 0}, "on_each_pair's_order": {"agree": 5, "disagree": 1}, "mean_difference": -0.075, "mean_absolute_difference_as_percent_of_the_mean_size": 0.8, "mean_absolute_difference_in_changes_between_members_as_percent_of_their_mean_size": 28.8}}}, {"quantity": "the polar phase's e33, in C/m²", "methods_and_checks": ["DFT, for one domain at 0 K, from structures that the learned potential PET-MAD proposed. Each functional has its own relaxations. Signs are for an axis along the polarisation, as counted from the fluorite structure. This quantity wasn't checked against measurements in HfO2 or ZrO2."], "members": [{"member": "(001)", "r²SCAN+rVV10": -1.4, "r²SCAN": -1.28, "PBEsol": -1.34, "LDA": -1.47}, {"member": "(111)", "r²SCAN+rVV10": -1.4, "r²SCAN": -1.28, "PBEsol": -1.34, "LDA": -1.47}, {"member": "(011)", "r²SCAN+rVV10": -1.4, "r²SCAN": -1.28, "PBEsol": -1.34, "LDA": -1.47}, {"member": "(101)", "r²SCAN+rVV10": -1.4, "r²SCAN": -1.27, "PBEsol": -1.34, "LDA": -1.47}], "agreement": {"margin": 0.015, "all methods": {"on_each_member's_sign": {"agree": 4, "disagree": 0}, "on_each_pair's_order": {"agree": 0, "disagree": 0, "too_close_to_tell": 6}}, "r²SCAN against r²SCAN+rVV10": {"on_each_member's_sign": {"agree": 4, "disagree": 0}, "on_each_pair's_order": {"agree": 0, "disagree": 0, "too_close_to_tell": 6}, "mean_difference": 0.122, "mean_absolute_difference_as_percent_of_the_mean_size": 8.7, "mean_absolute_difference_in_changes_between_members_as_percent_of_their_mean_size": null}, "PBEsol against r²SCAN+rVV10": {"on_each_member's_sign": {"agree": 4, "disagree": 0}, "on_each_pair's_order": {"agree": 0, "disagree": 0, "too_close_to_tell": 6}, "mean_difference": 0.06, "mean_absolute_difference_as_percent_of_the_mean_size": 4.3, "mean_absolute_difference_in_changes_between_members_as_percent_of_their_mean_size": null}, "LDA against r²SCAN+rVV10": {"on_each_member's_sign": {"agree": 4, "disagree": 0}, "on_each_pair's_order": {"agree": 0, "disagree": 0, "too_close_to_tell": 6}, "mean_difference": -0.07, "mean_absolute_difference_as_percent_of_the_mean_size": 5.0, "mean_absolute_difference_in_changes_between_members_as_percent_of_their_mean_size": null}}}, {"quantity": "the polar phase's d33 with its plane clamped, in pm/V", "methods_and_checks": ["DFT, for one domain at 0 K, from structures that the learned potential PET-MAD proposed. Each functional has its own relaxations. Signs are for an axis along the polarisation, as counted from the fluorite structure. This quantity wasn't checked against measurements in HfO2 or ZrO2."], "members": [{"member": "(001)", "r²SCAN+rVV10": -3.42, "r²SCAN": -3.11, "PBEsol": -3.42, "LDA": -3.64}, {"member": "(111)", "r²SCAN+rVV10": -1.78, "r²SCAN": -1.98, "PBEsol": -1.74, "LDA": -1.45}, {"member": "(011)", "r²SCAN+rVV10": -1.45, "r²SCAN": -1.37, "PBEsol": -1.33, "LDA": -1.31}, {"member": "(101)", "r²SCAN+rVV10": -3.34, "r²SCAN": -3.73, "PBEsol": -3.4, "LDA": -2.92}], "agreement": {"margin": 0.05, "all methods": {"on_each_member's_sign": {"agree": 4, "disagree": 0}, "on_each_pair's_order": {"agree": 5, "disagree": 1}}, "r²SCAN against r²SCAN+rVV10": {"on_each_member's_sign": {"agree": 4, "disagree": 0}, "on_each_pair's_order": {"agree": 5, "disagree": 1}, "mean_difference": -0.05, "mean_absolute_difference_as_percent_of_the_mean_size": 9.8, "mean_absolute_difference_in_changes_between_members_as_percent_of_their_mean_size": 31.9}, "PBEsol against r²SCAN+rVV10": {"on_each_member's_sign": {"agree": 4, "disagree": 0}, "on_each_pair's_order": {"agree": 5, "disagree": 0, "too_close_to_tell": 1}, "mean_difference": 0.025, "mean_absolute_difference_as_percent_of_the_mean_size": 2.2, "mean_absolute_difference_in_changes_between_members_as_percent_of_their_mean_size": 7.8}, "LDA against r²SCAN+rVV10": {"on_each_member's_sign": {"agree": 4, "disagree": 0}, "on_each_pair's_order": {"agree": 6, "disagree": 0}, "mean_difference": 0.167, "mean_absolute_difference_as_percent_of_the_mean_size": 11.1, "mean_absolute_difference_in_changes_between_members_as_percent_of_their_mean_size": 28.2}}}, {"quantity": "the tetragonal phase's static permittivity normal to the film, with its fourfold axis in the film's plane", "methods_and_checks": ["DFT, for one domain at 0 K, from structures that the learned potential PET-MAD proposed. Each functional has its own relaxations. Against measurements, the static permittivity of stress-free cells in r²SCAN+rVV10 had errors of −31 to +145% (8 values) in HfO2 and its alloys and −11 to +27% (6 values) in ZrO2 and its alloys."], "members": [{"member": "(001)", "r²SCAN+rVV10": 127.6, "r²SCAN": 194.8, "PBEsol": 144.3, "LDA": 93.1}, {"member": "(011)", "r²SCAN+rVV10": 168.2, "r²SCAN": 308.4, "PBEsol": 186.2, "LDA": 105.0}], "agreement": {"margin": 1.0, "all methods": {"on_each_member's_sign": {"agree": 2, "disagree": 0}, "on_each_pair's_order": {"agree": 1, "disagree": 0}}, "r²SCAN against r²SCAN+rVV10": {"on_each_member's_sign": {"agree": 2, "disagree": 0}, "on_each_pair's_order": {"agree": 1, "disagree": 0}, "mean_difference": 104.0, "mean_absolute_difference_as_percent_of_the_mean_size": 70.1, "mean_absolute_difference_in_changes_between_members_as_percent_of_their_mean_size": 179.8}, "PBEsol against r²SCAN+rVV10": {"on_each_member's_sign": {"agree": 2, "disagree": 0}, "on_each_pair's_order": {"agree": 1, "disagree": 0}, "mean_difference": 17.4, "mean_absolute_difference_as_percent_of_the_mean_size": 11.7, "mean_absolute_difference_in_changes_between_members_as_percent_of_their_mean_size": 3.2}, "LDA against r²SCAN+rVV10": {"on_each_member's_sign": {"agree": 2, "disagree": 0}, "on_each_pair's_order": {"agree": 1, "disagree": 0}, "mean_difference": -48.8, "mean_absolute_difference_as_percent_of_the_mean_size": 33.0, "mean_absolute_difference_in_changes_between_members_as_percent_of_their_mean_size": 70.7}}}, {"quantity": "the monoclinic phase's static permittivity normal to the film, with its long axis (when stress-free) at about 45° to the film's normal, its twofold axis in the film's plane and the normal within its acute angle", "methods_and_checks": ["DFT, for one domain at 0 K, from structures that the learned potential PET-MAD proposed. Each functional has its own relaxations. Against measurements, the static permittivity of stress-free cells in r²SCAN+rVV10 had errors of −31 to +145% (8 values) in HfO2 and its alloys and −11 to +27% (6 values) in ZrO2 and its alloys."], "members": [{"member": "(011)", "r²SCAN+rVV10": 18.3, "r²SCAN": 19.1, "PBEsol": 19.4, "LDA": 18.2}, {"member": "(101)", "note": "In every method the monoclinic cell lies 27 to 33% of the way from the pure phase to another monoclinic variant or the tetragonal phase, so its permittivity can be far from an undistorted one's. The monoclinic phase's ions don't respond linearly to fields of ±1 MV/cm in r²SCAN+rVV10, so its linear values may hold only for much smaller ones.", "r²SCAN": 30.7, "PBEsol": 88.1, "LDA": 48.8}]}]}